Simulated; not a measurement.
{"formula": "Sr2YPtO6", "space_group": "Fm-3m", "property": "magnetic ground state among collinear orders", "method": {"name": "r²SCAN", "program": "our DFT code", "known_error": "On oxides and halides that come out as metals without a U in our tests, it told rightly whether a magnet has a net moment or is an antiferromagnet in 25 of 44, and gave moments to 32 of 38 that have no magnetic order. Its competing phases and elements may have used any of our builds. Put on one zero, their energies agreed within 0.13 meV per atom in nine of ten, but about one magnetic run in fifty ended in another state."}, "notes": ["The moments are spins alone, and a site's is that within a sphere whose radius is about 0.4 of its atom's shortest bond.", "The values with spin–orbit coupling rest on a further run, with no atom moved and the spins started along c. All the others leave it out.", "Without a U, r²SCAN can turn an insulating oxide or halide with moments into a metal.", "The magnetic orders were compared without spin–orbit coupling, which is strong on Pt, and can change which is lowest.", "r²SCAN can give a metal moments that are too large, or that the real one lacks, and can choose the wrong order."], "caution": "Some of these results are doubtful; see the notes after them.", "structure": {"cell": {"a": 8.238}, "sites": [["Sr", "8c", 0.25, 0.25, 0.25], ["Y", "4a", 0, 0, 0], ["Pt", "4b", 0.5, 0.5, 0.5], ["O", "24e", 0.263, 0, 0]], "relaxed_in": "r²SCAN", "starting_structure": "a calculated one from the Alexandria database"}, "values": {"magnetic_order": "ferromagnetic", "kind_of_order_is_decided_in_this_method": true, "net_moment_μB_per_formula_unit": 1.0, "magnetisation_T": 0.083, "site_moments_μB": {"Pt": 0.35, "O": 0.09}, "spin_polarisation_at_fermi_level_percent": -74, "whole_band_gap_of_the_insulating_spin_eV": 3.15, "with_spin_orbit": {"sizes_of_spin_moments_μB": {"Pt": 0.06}, "net_spin_moment_μB_per_formula_unit": 0.17}, "without_it_on_the_same_k_points": {"sizes_of_spin_moments_μB": {"Pt": 0.35}, "net_spin_moment_μB_per_formula_unit": 1.0}, "list_of_orders": [{"order": "no moments", "energy_meV_per_magnetic_atom": -5.8}, {"order": "parallel spins", "energy_meV_per_magnetic_atom": 0}, {"order": "spins opposed in 1/3 of the Pt–Pt pairs at 5.83 Å", "energy_meV_per_magnetic_atom": 5.3}, {"order": "spins opposed in half of the Pt–Pt pairs at 5.83 Å (0.2 μB on Pt)", "energy_meV_per_magnetic_atom": 14.8}]}, "ground_state": {"method": "r²SCAN", "program": "our DFT code", "energy_above_hull_meV_per_atom": 33}, "repeats": [{"of": "relaxation and ground state", "report": ["VASP relaxed Sr₂YPtO₆ again in r²SCAN, from our DFT code's structure but with its own starting spins, with VASP's own PAW files and energies of the elements. Our DFT code's values are in brackets.", "It has space group Fm-3m, with a = 8.241 Å (8.238 Å).", "Formation energy: −2.455 eV per atom (−2.451).", "Volume: 13.99 Å³ per atom (13.98).", "Gap: 0.00 eV (0.00).", "Net moment: 0.99 μB per formula unit (1.00).", "Largest site moment: 0.35 μB (0.35).", "Magnetism: ferromagnetic, with a net moment of 0.99 μB per formula unit (μ₀M = 0.083 T). The moments within atomic spheres, whose radii are about 0.4 of each atom's shortest bond and so grow with it, are Pt 0.35, O 0.09 μB.", "This is the lowest state found from nine collinear starts. On the structure relaxed from parallel spins, rougher runs with fewer k-points give the states these energies in meV per Pt, by the share of Pt–Pt pairs that are opposed: no moments, −6.0; parallel, 0; 1/3 at 5.83 Å, +5.5; half at 5.83 Å (0.2 μB on Pt), +15.8. With the full k-points, and relaxed only where that promised a gain, the best other state lies 18.8 meV per Pt higher.", "The Pt ions lie on a symmetry axis with their d level partly filled. Uniform strains that split it led to no clearly lower state, but no run started from a Jahn–Teller distortion that alternates from ion to ion. So r²SCAN could have missed a gap that needs such a distortion, or an order of the orbitals or charges."], "run_times": {"this_calculation": ["VASP, r²SCAN single point, 13 runs: from 84 s (10 atoms, 4×4×4 k-mesh, spin-polarised, light settings) to 12 min (20 atoms, 64 k-points, spin-polarised, light settings) on 4 vCPUs, summing to 53 min.", "VASP, r²SCAN single point (40 atoms, 32 k-points, spin-polarised, light settings): 12 min on 16 vCPUs (AMD EPYC).", "The learned potential PET-OMat, finite-difference Hessian to precondition DFT's relaxation, 3 runs (10 atoms): 7 to 8 s each on 4 vCPUs (Intel Xeon), summing to 22 s.", "VASP, r²SCAN relaxation, 3 runs (10 atoms, spin-polarised): from 3.4 min (5×5×5 k-mesh, 2 steps) to 4.8 min (5×5×5 k-mesh, 3 steps) on 16 vCPUs, summing to 12 min.", "VASP, r²SCAN single point with band energies (10 atoms, 7×7×7 k-mesh, bands at 59 k-points, spin-polarised): 6.7 min on 16 vCPUs (AMD EPYC).", "Together these used 12 vCPU-hours."]}}], "notes_on_the_results": {"notes": ["By their coarse meshes of k-points, the list's energies can be several meV off.", "The polarisation is averaged over about 0.1 eV, and is negative since it favours the minority spin.", "The crystal lies 33 meV per atom above another structure of this formula, one from Alexandria in space group P2_1/c.", "This is the lowest state found from nine collinear starts. The list's distances and energies, per Pt, are from rougher runs with fewer k-points, on the structure relaxed from parallel spins. With the full k-points, and relaxed only where that promised a gain, the best other state lies 12.7 meV per Pt higher.", "The Pt ions lie on a symmetry axis and, by a rough count from the net moment, may have their d level partly filled. Uniform strains that split it led to no clearly lower state, but no run started from a Jahn–Teller distortion that alternates from ion to ion. So r²SCAN could have missed a gap that needs such a distortion, or an order of the orbitals or charges.", "It is a half-metal, with its gap in the majority spin. The polarisation's average reaches an edge of that gap, so the polarisation isn't a half-metal's 100% in the other spin, and the crystal may only be near one."]}}